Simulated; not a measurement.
{"material": "amorphous Ta₆₃La₂₁Hf₁₆ oxide", "family": "amorphous high-κ oxides", "design": {"base": "Ta", "second": "La", "second_percent": 21, "third": "Hf", "third_percent": 16, "fourth": null, "fourth_percent": 0, "nitrogen": 0}, "nominal_atomic_percent": {"Hf": 4.98, "La": 6.54, "O": 68.85, "Ta": 19.63}, "method": "One cell of this glass, which learned potentials quenched from the melt and DFT then relaxed. One cell's values scatter about the glass's. Springs kept the hot anions from pairing. So fast a quench leaves more disorder than a real glass has, and the composition may really crystallise or unmix. VASP then calculated the cells in r²SCAN+rVV10 at one k-point, without spin. A cell counts as relaxed if no force is over 0.15 eV/Å. A learned potential proposes how the ions follow a strain or a field, and directions in which it slides are pinned. That can leave one cell's modulus a fifth too high. The moduli are Voigt's averages, an upper bound. Neighbours are counted within 1.32 times the cation's usual distance to its three nearest anions, and their means are over the cations. The mean bond length averages each kind of bond's median. The formation energy is from the elements' crystals and molecules, whose runs had their own cutoff and k-meshes, with no correction. The electrons' responses are plain r²SCAN's. The spectrum is of independent electrons on a finer mesh, with the empty bands raised by HSE06's shift. Tauc's line is fitted where α is 30,000 to 200,000 per cm, and no gap is given where it ends well below the cells' lowest transitions. The index is at 633 nm, from ε∞ in a finite field, with that spectrum's dispersion.", "check_against_measurements": {"summary": "Against measurements on dense films and bulk glasses of oxides and oxynitrides, this method's mean error, and its root-mean-square error in a change, were: density 1% low and 5% (45 cases); Young's modulus 18% low and 21% (29 cases); index 1% high and 3% (34 cases); dielectric constant κ 3% low and 37% (76 cases); Tauc gap 13% low and 23% (31 cases, and 1 with no value). Over amorphous materials of all sorts, they were 1% high and 2% for 50 bond lengths, and 1% high and 13% for 53 coordination numbers. No formation energy or thermal conductivity was compared.", "properties": {"density": {"bar": "met", "least_change_taken_as_resolved": "12%"}, "Young's modulus": {"bar": "missed, with an error in a change of 21% (23% among films), against a bar of 11% and 64% for predicting no change", "least_change_taken_as_resolved": "26%"}, "refractive index": {"bar": "missed, with an error in a change of 4.1% among films, against a bar of 3.5% and 19% for predicting no change", "least_change_taken_as_resolved": "7%"}, "dielectric constant κ": {"bar": "missed, with an error in a change of 37% (45% among films), against a bar of 15% and 90% for predicting no change", "least_change_taken_as_resolved": "57%"}, "Tauc gap": {"bar": "missed, with an error in a change of 23%, against a bar of 9% and 39% for predicting no change", "least_change_taken_as_resolved": "26%"}, "mean bond length": {"bar": "missed, with an error in a change of 2.7% among films, against a bar of 2% and 22% for predicting no change", "least_change_taken_as_resolved": "4%"}, "mean coordination number": {"bar": "missed, with an error in a change of 13% (15% among films), against a bar of 10% and 69% for predicting no change", "least_change_taken_as_resolved": "17%"}}}, "atoms_in_the_cell": {"Hf": 5, "La": 7, "O": 68, "Ta": 19}, "density_g_per_cm3": 7.39, "youngs_modulus_gpa": 84.425, "mean_coordination": 6.194, "mean_bond_length_angstrom": 2.128, "formation_energy_ev_per_atom": -3.301, "static_dielectric_constant": 16.031, "refractive_index": 2.034, "tauc_gap_ev": 5.076, "bulk_modulus_gpa": 80.031, "shear_modulus_gpa": 31.878, "electronic_dielectric_constant": 3.994, "hse06_gap_between_levels_at_gamma_ev": 4.982, "failures": [], "structure_from_the_learned_potential": {"cubic_cell_side_angstrom": 11.3, "positions_angstrom": {"Hf": [[5.695, 8.576, 11.072], [6.944, 2.726, 5.853], [8.316, 9.211, 9.175], [8.598, 0.881, 7.632], [8.777, 5.726, 4.118]], "La": [[1.501, 5.78, 8.334], [5.007, 3.881, 10.468], [10.076, 2.271, 4.186], [4.124, 9.046, 7.517], [8.957, 0.654, 0.638], [0.191, 5.589, 1.493], [3.061, 10.882, 0.972]], "O": [[4.071, 5.839, 0.301], [1.593, 8.968, 11.066], [8.263, 7.511, 8.062], [9.078, 9.725, 10.979], [4.306, 1.234, 2.13], [0.071, 9.186, 6.203], [7.207, 4.973, 10.909], [10.443, 1.61, 8.376], [2.301, 4.702, 3.373], [10.586, 8.464, 9.381], [10.541, 7.668, 1.105], [1.443, 1.015, 2.09], [11.012, 3.179, 1.976], [3.925, 8.498, 1.103], [7.917, 2.788, 1.877], [6.039, 8.015, 6.715], [2.259, 6.838, 1.78], [7.102, 6.596, 3.857], [0.323, 3.591, 5.304], [4.031, 11.2, 6.305], [11.177, 10.589, 0.95], [0.549, 6.365, 6.266], [11.102, 1.953, 10.809], [1.729, 8.457, 8.191], [3.544, 4.439, 8.806], [10.764, 9.108, 3.608], [5.528, 5.525, 5.664], [2.24, 1.54, 10.675], [8.358, 2.882, 8.019], [5.3, 2.039, 9.168], [4.126, 7.916, 9.905], [8.633, 2.642, 10.662], [2.577, 1.844, 7.902], [0.898, 11.078, 8.756], [7.005, 0.287, 2.391], [7.791, 0.295, 9.522], [5.055, 3.856, 1.868], [0.504, 3.59, 8.92], [4.062, 8.237, 4.898], [1.394, 6.288, 10.597], [4.429, 6.552, 3.089], [1.7, 7.474, 4.233], [2.698, 4.66, 6.192], [10.979, 5.903, 3.86], [6.11, 5.286, 8.404], [6.501, 1.013, 7.103], [1.906, 9.672, 2.714], [9.365, 7.258, 5.289], [9.012, 5.326, 2.119], [2.234, 3.909, 0.939], [9.248, 5.12, 8.789], [6.721, 9.118, 4.392], [4.999, 3.044, 6.633], [6.158, 1.676, 0.189], [4.41, 9.903, 3.007], [6.329, 9.608, 9.372], [8.563, 1.407, 5.707], [3.649, 6.69, 7.423], [0.365, 0.464, 4.585], [6.702, 8.676, 1.541], [10.119, 4.558, 11.065], [6.18, 2.296, 4.108], [7.334, 7.497, 10.393], [8.334, 4.043, 5.045], [4.373, 11.15, 8.873], [5.296, 10.565, 0.137], [9.871, 0.46, 2.731], [9.449, 10.281, 7.864]], "Ta": [[8.502, 4.173, 0.704], [7.659, 6.101, 9.081], [2.776, 7.418, 11.176], [5.922, 0.405, 9.98], [1.291, 5.063, 4.981], [1.138, 1.703, 9.088], [1.065, 2.413, 0.929], [10.909, 9.01, 0.003], [0.195, 10.796, 3.078], [5.791, 7.359, 5.042], [9.8, 3.307, 9.297], [5.924, 2.016, 2.242], [0.225, 9.488, 8.04], [4.4, 5.027, 7.152], [6.244, 9.903, 2.835], [11.104, 7.783, 4.934], [3.673, 5.159, 2.078], [3.115, 8.219, 3.169], [4.431, 1.263, 7.419]]}}, "structure_relaxed_by_dft": {"cubic_cell_side_angstrom": 11.282, "positions_angstrom": {"Hf": [[5.695, 8.566, 11.075], [6.958, 2.748, 5.892], [8.302, 9.177, 9.172], [8.574, 0.838, 7.605], [8.762, 5.728, 4.103]], "La": [[1.497, 5.772, 8.324], [5.018, 3.883, 10.456], [10.031, 2.259, 4.183], [4.082, 9.006, 7.505], [8.935, 0.665, 0.628], [0.205, 5.587, 1.487], [3.068, 10.877, 0.98]], "O": [[4.069, 5.84, 0.302], [1.593, 8.982, 11.05], [8.274, 7.494, 8.044], [9.047, 9.711, 10.982], [4.35, 1.209, 2.137], [0.101, 9.165, 6.195], [7.216, 4.976, 10.875], [10.405, 1.588, 8.343], [2.283, 4.713, 3.36], [10.555, 8.438, 9.395], [10.551, 7.679, 1.158], [1.451, 1.028, 2.104], [10.963, 3.176, 1.945], [3.931, 8.486, 1.112], [7.923, 2.793, 1.87], [6.034, 7.983, 6.726], [2.274, 6.84, 1.77], [7.084, 6.595, 3.835], [0.299, 3.562, 5.294], [3.985, 11.146, 6.269], [11.159, 10.613, 0.935], [0.555, 6.356, 6.254], [11.084, 1.972, 10.761], [1.704, 8.407, 8.214], [3.526, 4.429, 8.811], [10.735, 9.121, 3.61], [5.528, 5.505, 5.67], [2.232, 1.532, 10.663], [8.323, 2.866, 7.943], [5.24, 2.033, 9.167], [4.124, 7.923, 9.891], [8.618, 2.651, 10.617], [2.564, 1.824, 7.869], [0.895, 11.048, 8.752], [7.037, 0.311, 2.402], [7.805, 0.299, 9.504], [5.06, 3.852, 1.86], [0.491, 3.573, 8.853], [4.051, 8.215, 4.915], [1.382, 6.286, 10.587], [4.434, 6.554, 3.091], [1.687, 7.469, 4.21], [2.686, 4.621, 6.177], [10.958, 5.891, 3.852], [6.084, 5.263, 8.379], [6.473, 0.972, 7.126], [1.898, 9.663, 2.705], [9.341, 7.255, 5.276], [8.997, 5.347, 2.103], [2.23, 3.909, 0.935], [9.228, 5.101, 8.737], [6.703, 9.112, 4.407], [5.0, 3.026, 6.648], [6.184, 1.667, 0.185], [4.402, 9.87, 3.014], [6.331, 9.615, 9.386], [8.508, 1.377, 5.682], [3.623, 6.657, 7.405], [0.371, 0.467, 4.599], [6.696, 8.682, 1.557], [10.13, 4.56, 11.017], [6.196, 2.326, 4.121], [7.329, 7.494, 10.369], [8.329, 4.047, 5.049], [4.362, 11.109, 8.845], [5.285, 10.554, 0.137], [9.862, 0.479, 2.722], [9.447, 10.241, 7.845]], "Ta": [[8.519, 4.181, 0.691], [7.637, 6.084, 9.055], [2.762, 7.432, 11.153], [5.926, 0.413, 9.957], [1.27, 5.037, 4.972], [1.131, 1.684, 9.063], [1.066, 2.409, 0.918], [10.884, 9.009, 0.021], [0.212, 10.8, 3.073], [5.785, 7.344, 5.04], [9.781, 3.297, 9.238], [5.955, 2.037, 2.263], [0.204, 9.46, 8.038], [4.377, 4.977, 7.137], [6.246, 9.915, 2.849], [11.088, 7.781, 4.915], [3.675, 5.157, 2.075], [3.126, 8.214, 3.171], [4.412, 1.218, 7.394]]}}, "run_times": ["melt and quench on the learned potential PET-MAD-S 1.6 (with VASP's single points, to correct its pressure), 6 runs (99 to 100 atoms): 5,698 to 8,723 s each on 4 vCPUs (AMD EPYC).", "r²SCAN+rVV10 relaxation in VASP, 6 runs (99 to 100 atoms): 891 to 5,608 s each on 16 vCPUs (AMD EPYC, Intel Xeon).", "r²SCAN response to a field in VASP, 4 runs (99 to 100 atoms): 1,608 to 4,561 s each on 16 vCPUs (AMD EPYC).", "r²SCAN+rVV10 force constants in VASP, 4 runs (99 to 100 atoms): 420 to 1,347 s each on 16 vCPUs (AMD EPYC, Intel Xeon).", "r²SCAN+rVV10 elastic constants in VASP, 6 runs (99 to 100 atoms): 827 to 1,986 s each on 16 vCPUs (AMD EPYC).", "HSE06 levels in VASP, 4 runs (99 to 100 atoms): 250 to 688 s each on 16 vCPUs (AMD EPYC).", "r²SCAN optical spectrum in VASP, 4 runs (99 to 100 atoms): 617 to 1,456 s each on 16 vCPUs (AMD EPYC, Intel Xeon)."]}